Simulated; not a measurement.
{"formula": "Y6SnTe2Se3", "space_group": "C2/m", "property": "Mössbauer parameters", "of": {"nucleus": "119Sn"}, "method": {"name": "r²SCAN+rVV10", "program": "dft", "known_error": "In our tests its isomer shifts missed 27 measured ones by 0.12 mm/s on average, and its splittings were typically a quarter off, and too large for tin(II)."}, "notes": ["The parameters are for atoms at rest. Velocities are for the γ ray of 23.87 keV. The splitting has the sign of eQVzz, for the excited level's tabulated quadrupole moment Q of −132 mb (Stone, IAEA, INDC(NDS)-0833, 2021).", "The isomer shift is against CaSnO₃ or SnO₂, from the density at the nucleus by a straight line that is fitted to the measured shifts of 27 sites. How well it ranks similar crystals hasn't been tested.", "Spin–orbit coupling is left out, which can move the gradients at and beside Sn and Te. In our tests it moved some heavy elements' by next to nothing, and Bi's in Bi₂Se₃ by over half."], "values": {"sites": {"Sn": {"isomer_shift_mm_per_s": 1.84, "quadrupole_splitting_mm_per_s": 0.12, "Vzz_1e21_V_per_m2": -1.47, "asymmetry": 0.27, "Vzz_axis": "at 51° to its shortest bond (to Y)"}}}, "structure": {"cell": {"a": 7.294, "b": 12.608, "c": 7.315, "beta": 109.33}, "sites": [["Y", "4i", 0.2304, 0, 0.7275], ["Y", "8j", 0.2499, 0.3388, 0.7298], ["Sn", "2a", 0, 0, 0], ["Te", "4g", 0, 0.334, 0], ["Se", "2d", 0, 0.5, 0.5], ["Se", "4h", 0, 0.1711, 0.5]], "relaxed_in": "r²SCAN+rVV10", "starting_structure": "a calculated one from the Alexandria database"}, "ground_state": {"method": "r²SCAN+rVV10", "program": "dft", "energy_above_hull_meV_per_atom": 25, "magnetic_order": "none"}, "notes_on_the_results": {"notes": ["At Sn, a coarser mesh of k-points changes the quadrupole splitting by 0.02 mm/s.", "By Löwdin's projections, Sn's valence shell holds 1.35 s and 3.42 p electrons, of which the p orbital along the axis of Vzz holds 1.15 electrons, and the two across it 1.13 each on average. These counts move charge from anions to cations, so they compare only between sites with like neighbours, and to about 0.03 electron. In our tests an imbalance of under 0.2 electron followed the gradient poorly. In a few test crystals an s electron was worth about +3.6 mm/s of shift, and a p electron −0.4."]}, "run_times": {"this_property": ["r²SCAN+rVV10 single point with electric field gradients, 2 runs (12 atoms): 22 s (288 k-points) and 33 s (600 k-points) on 16 vCPUs (AMD EPYC).", "r²SCAN+rVV10 single point (12 atoms, 288 k-points): 25 s on 16 vCPUs (AMD EPYC).", "Together these used 21 vCPU-minutes."]}}